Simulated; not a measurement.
{"material": "amorphous SiO₂/largely crystalline HfO₂ with an oxide layer of 75% Po and 25% Lu", "family": "dipole layers between amorphous silica and largely crystalline hafnia", "design": {"dopant": "Lu", "codopant": "Po", "share": 75}, "added_cations_1e14_per_cm2": {"Lu": 1.81, "Po": 5.44}, "method": "Learned potentials made this structure. NEP89 quenched the two films, and PET-MAD relaxed them, and then, with every mass set to 25 u, melted the middle of the stack at 5000 K, held it at 3200 K for 4.5 ps, cooled it to 1400 K in 9 ps and then to 100 K, and relaxed it. r²SCAN at 500 eV (PAW, Γ point, dipole correction) then relaxed it for up to 12 steps, towards 0.12 eV/Å. Atoms tagged 0 stayed where the potentials put them, and those tagged 2 moved as one body. The undoped stacks' and crystalline oxides' values were calculated beforehand in the DFT code, with the same PAW files. A threshold shift is the vacuum step of a blank, which is the same stack with a layer of HfO₂, less this stack's.", "check_against_measurements": "This method missed its check: for six elements, differences between mean shifts were 0.32 V off, where 0.25 was allowed and predicting no change gives 0.44. That supports a large change's direction, and not its size. The other quantities are unchecked. No measured shift was compared for Lu. No measured shift was compared for Po.", "limits": "There is no silicon channel, gate metal or fixed charge, and the layer was put at the interface by hand. The potentials have no explicit long-range electrostatics. PET-MAD's energies favour large dipoles more than r²SCAN's do, so it probably exaggerates differences between layers. The slab's free faces can set its gap. The melt's height is fixed by an assumed volume for each oxide, which the added thickness mostly repeats.", "note": "This is one small glass. Its step scatters from glass to glass by 0.6 to 1.2 V, depending on the layer, so only the mean of many is a prediction. A state's shares are as the DFT code divides it among the atoms, and another division would give other shares.", "zero_of_the_shifts": "The blank only adds HfO₂ to HfO₂, which should shift nothing, yet its vacuum step lies 0.26 ± 0.05 V from that of the stack with no layer, for an unknown cause. So the zero of these shifts is unsure by about that much, and those from the blank were mostly more negative than the measured ones.", "threshold_shift_of_all_cells_V": {"mean": -0.796, "standard_error": 0.071, "cells": 125, "mean_from_the_stack_with_no_layer": -0.527}, "r2SCAN": {"vacuum_step_hafnia_less_silica_eV": -1.17, "slab_gap_eV": 2.952, "highest_filled_state_shares": {"Si": 0.0, "O": 0.92, "Hf": 0.02, "Po": 0.01, "Lu": 0.04}, "lowest_empty_state_shares": {"Si": 0.0, "O": 0.45, "Hf": 0.03, "Po": 0.48, "Lu": 0.03}, "threshold_shift_V": 0.319, "largest_force_left_eV_per_angstrom": 0.089, "dopants": {"Lu": {"effective_coordination_number": 5.37, "oxygen_bond_angstrom": 2.214, "share_of_its_oxygens_on_Si": 0.0, "share_of_its_oxygens_on_Hf": 0.8}, "Po": {"effective_coordination_number": 3.7, "oxygen_bond_angstrom": 2.091, "share_of_its_oxygens_on_Si": 0.36, "share_of_its_oxygens_on_Hf": 0.5}}, "Si_O_Si_bridges": 43, "oxygens_on_one_Si": 10, "O_O_bonds": 0}, "structure_from_the_learned_potentials": {"cell_angstrom": [10.5, 10.5, 30.0], "elements": "Si O Si O O O O O O Si O O O O Si Si O Si O Si O O O O Si O Si Si O O Si O O Si Si Si O O O Si O Si O O O Si Si Si Si O O O O O O O O O O O Si Si O O Si O O Si O O O O O O O Hf Hf O O Hf O O O Hf O O Hf O Hf O O Hf O Hf O O Hf Hf O O Hf O O Hf O O O O Hf Hf Hf O O O O O Hf O Hf O O O O O O O O Hf Hf O O O Hf Hf Hf O O O O O O Hf Hf O O O O O Po Lu O O O Po O Po O Po O O Po O O Lu O Po O", "tags": "00010100001101010001111001111001111101100101001000011001000111011110001111212111112121212121211111221211212122221112212222211211122122121222122211111111111111111111111", "positions_angstrom": [[9.522, 5.212, 6.685], [1.116, 10.161, 7.895], [8.882, 2.516, 6.678], [1.324, 9.186, 12.126], [2.77, 6.05, 5.852], [7.205, 0.842, 13.217], [8.828, 3.955, 5.901], [6.67, 3.954, 9.251], [2.35, 8.626, 5.97], [1.227, 9.735, 6.306], [7.276, 6.861, 14.723], [6.275, 1.038, 15.654], [7.623, 1.512, 6.411], [4.696, 8.218, 10.376], [9.323, 7.994, 6.624], [3.29, 4.445, 9.425], [2.025, 3.406, 5.59], [4.542, 7.228, 9.135], [2.175, 1.933, 7.64], [2.33, 10.464, 11.843], [8.391, 1.076, 10.871], [0.586, 1.975, 9.564], [2.313, 1.013, 13.083], [5.944, 7.46, 8.317], [6.15, 8.318, 6.937], [3.848, 9.872, 12.076], [8.342, 8.124, 14.389], [10.113, 7.951, 9.707], [2.356, 0.359, 10.193], [8.635, 5.38, 8.052], [1.447, 2.0, 6.183], [8.958, 7.082, 10.475], [6.114, 2.199, 11.195], [7.81, 7.746, 11.422], [7.568, 0.602, 14.784], [0.487, 3.371, 10.368], [1.71, 0.561, 5.462], [4.201, 3.145, 9.751], [5.197, 8.083, 13.182], [3.375, 7.465, 6.42], [9.518, 6.581, 5.842], [7.498, 1.861, 12.004], [7.717, 8.217, 6.517], [4.187, 5.76, 9.781], [3.365, 7.484, 8.046], [2.111, 4.739, 6.566], [1.418, 7.553, 11.857], [8.258, 4.146, 9.028], [6.875, 0.624, 7.577], [3.033, 4.495, 7.862], [9.944, 7.774, 8.13], [3.014, 7.248, 12.08], [0.441, 3.358, 12.012], [5.924, 9.937, 7.029], [8.842, 2.826, 8.276], [9.846, 9.515, 10.075], [4.935, 7.755, 5.965], [0.576, 4.932, 7.064], [10.242, 9.147, 5.936], [1.045, 7.455, 10.248], [8.383, 10.207, 10.019], [5.738, 2.668, 9.703], [5.98, 1.523, 8.569], [7.326, 9.105, 10.636], [4.212, 8.326, 11.904], [9.488, 4.17, 10.18], [8.491, 8.264, 12.791], [1.67, 0.915, 8.793], [10.326, 1.927, 6.306], [8.086, 10.448, 8.422], [1.814, 4.294, 10.086], [0.617, 6.444, 12.678], [4.25, 4.119, 17.443], [8.393, 8.132, 17.384], [1.408, 4.669, 24.533], [5.793, 2.64, 16.765], [8.414, 6.114, 23.003], [3.678, 2.003, 15.995], [10.168, 4.242, 14.601], [10.229, 7.737, 20.446], [2.877, 8.879, 18.659], [8.536, 8.891, 20.274], [6.657, 2.278, 22.527], [8.387, 5.073, 19.162], [1.402, 2.225, 24.47], [1.425, 8.896, 20.769], [3.157, 3.521, 24.109], [3.352, 6.241, 18.867], [6.658, 3.528, 24.114], [1.393, 1.096, 20.931], [4.912, 9.919, 24.53], [3.212, 2.289, 20.466], [10.155, 7.521, 22.512], [3.15, 7.654, 20.382], [4.783, 3.607, 20.358], [4.07, 6.363, 15.378], [10.106, 2.421, 20.284], [4.741, 10.173, 18.688], [6.662, 10.248, 22.716], [8.414, 9.926, 24.527], [6.64, 2.335, 20.281], [3.162, 4.992, 22.718], [5.149, 3.91, 14.915], [6.636, 7.817, 20.387], [10.158, 10.247, 22.706], [1.688, 3.503, 20.132], [3.156, 2.271, 22.522], [1.417, 6.342, 20.818], [4.912, 0.862, 23.007], [10.161, 8.774, 24.096], [1.409, 0.859, 22.995], [10.15, 2.275, 22.516], [4.787, 8.841, 20.395], [7.418, 3.445, 15.975], [8.394, 6.411, 20.882], [8.41, 2.233, 24.479], [4.912, 6.11, 23.006], [10.046, 6.396, 18.979], [3.163, 8.773, 24.1], [6.672, 7.526, 22.521], [3.165, 7.519, 22.517], [3.163, 10.244, 22.709], [4.906, 4.671, 24.538], [4.515, 9.641, 16.796], [8.327, 1.181, 20.714], [1.411, 7.478, 24.465], [4.992, 1.092, 20.896], [9.94, 6.967, 16.864], [1.423, 10.307, 19.302], [8.421, 7.482, 24.478], [6.66, 4.998, 22.724], [0.04, 8.923, 18.564], [8.409, 0.866, 23.001], [1.41, 6.105, 22.999], [5.059, 5.154, 19.146], [4.904, 2.228, 24.483], [6.659, 6.38, 18.953], [4.916, 7.478, 24.476], [8.411, 4.676, 24.534], [10.16, 4.992, 22.713], [4.943, 6.355, 20.891], [6.666, 8.776, 24.106], [10.157, 3.522, 24.105], [1.412, 9.919, 24.52], [10.036, 3.807, 18.79], [7.757, 9.5, 14.98], [6.692, 3.813, 18.589], [8.939, 1.308, 15.296], [3.36, 4.374, 15.6], [1.345, 5.217, 18.951], [9.726, 7.654, 15.023], [5.931, 1.414, 18.447], [2.29, 9.498, 15.382], [3.705, 0.292, 14.796], [8.124, 3.217, 12.577], [8.526, 9.844, 18.38], [6.805, 6.518, 11.774], [9.365, 3.221, 16.196], [8.934, 5.278, 16.997], [10.411, 1.079, 18.827], [5.748, 6.168, 13.644], [1.406, 6.471, 16.984], [3.093, 0.982, 18.929], [3.041, 7.969, 16.636], [6.561, 9.271, 18.882], [9.623, 4.77, 12.693], [8.297, 3.651, 20.588]]}, "structure_after_r2SCAN": {"cell_angstrom": [10.5, 10.5, 30.0], "elements": "Si O Si O O O O O O Si O O O O Si Si O Si O Si O O O O Si O Si Si O O Si O O Si Si Si O O O Si O Si O O O Si Si Si Si O O O O O O O O O O O Si Si O O Si O O Si O O O O O O O Hf Hf O O Hf O O O Hf O O Hf O Hf O O Hf O Hf O O Hf Hf O O Hf O O Hf O O O O Hf Hf Hf O O O O O Hf O Hf O O O O O O O O Hf Hf O O O Hf Hf Hf O O O O O O Hf Hf O O O O O Po Lu O O O Po O Po O Po O O Po O O Lu O Po O", "tags": "00010100001101010001111001111001111101100101001000011001000111011110001111212111112121212121211111221211212122221112212222211211122122121222122211111111111111111111111", "positions_angstrom": [[9.522, 5.212, 6.685], [1.116, 10.161, 7.895], [8.882, 2.516, 6.678], [1.278, 9.172, 12.087], [2.77, 6.05, 5.852], [7.262, 0.848, 13.147], [8.828, 3.955, 5.901], [6.67, 3.954, 9.251], [2.35, 8.626, 5.97], [1.227, 9.735, 6.306], [7.116, 6.787, 14.588], [5.981, 1.074, 15.403], [7.623, 1.512, 6.411], [4.63, 8.278, 10.335], [9.323, 7.994, 6.624], [3.287, 4.456, 9.423], [2.025, 3.406, 5.59], [4.542, 7.228, 9.135], [2.175, 1.933, 7.64], [2.249, 10.478, 11.81], [8.404, 1.1, 10.828], [0.604, 1.988, 9.578], [2.158, 1.052, 13.001], [5.944, 7.46, 8.317], [6.15, 8.318, 6.937], [3.77, 9.903, 12.092], [8.102, 8.118, 14.304], [10.081, 7.94, 9.708], [2.348, 0.339, 10.169], [8.635, 5.38, 8.052], [1.447, 2.0, 6.183], [8.912, 7.075, 10.456], [6.098, 2.176, 11.171], [7.7, 7.739, 11.324], [7.368, 0.566, 14.735], [0.491, 3.392, 10.367], [1.71, 0.561, 5.462], [4.193, 3.152, 9.749], [5.173, 8.102, 13.108], [3.375, 7.465, 6.42], [9.518, 6.581, 5.842], [7.507, 1.887, 11.954], [7.717, 8.217, 6.517], [4.188, 5.767, 9.792], [3.365, 7.484, 8.046], [2.111, 4.739, 6.566], [1.39, 7.545, 11.842], [8.258, 4.146, 9.028], [6.875, 0.624, 7.577], [3.033, 4.495, 7.862], [9.944, 7.774, 8.13], [2.993, 7.258, 12.058], [0.436, 3.413, 12.008], [5.924, 9.937, 7.029], [8.842, 2.826, 8.276], [9.826, 9.502, 10.091], [4.935, 7.755, 5.965], [0.576, 4.932, 7.064], [10.242, 9.147, 5.936], [1.002, 7.416, 10.243], [8.375, 10.213, 10.007], [5.729, 2.671, 9.689], [5.98, 1.523, 8.569], [7.276, 9.122, 10.552], [4.161, 8.376, 11.866], [9.495, 4.184, 10.162], [8.302, 8.265, 12.719], [1.67, 0.915, 8.793], [10.326, 1.927, 6.306], [8.086, 10.448, 8.422], [1.816, 4.32, 10.088], [0.604, 6.44, 12.684], [4.004, 4.184, 17.181], [8.1, 8.061, 17.202], [1.143, 4.66, 24.243], [5.561, 2.698, 16.506], [8.148, 6.105, 22.713], [3.43, 2.046, 15.843], [10.095, 4.212, 14.525], [9.987, 7.742, 20.178], [2.661, 8.909, 18.418], [8.325, 8.91, 19.988], [6.392, 2.269, 22.237], [8.115, 5.098, 18.902], [1.137, 2.217, 24.181], [1.157, 8.913, 20.473], [2.892, 3.512, 23.82], [3.117, 6.3, 18.569], [6.393, 3.519, 23.824], [1.123, 1.079, 20.626], [4.646, 9.911, 24.24], [2.936, 2.285, 20.184], [9.89, 7.512, 22.222], [2.902, 7.677, 20.122], [4.504, 3.602, 20.066], [3.869, 6.375, 15.141], [9.823, 2.384, 20.008], [4.502, 10.212, 18.499], [6.396, 10.239, 22.427], [8.149, 9.917, 24.238], [6.378, 2.345, 19.999], [2.896, 4.983, 22.428], [4.902, 3.927, 14.649], [6.4, 7.838, 20.113], [9.893, 10.238, 22.416], [1.413, 3.49, 19.847], [2.891, 2.262, 22.232], [1.194, 6.347, 20.537], [4.646, 0.854, 22.718], [9.896, 8.766, 23.806], [1.144, 0.851, 22.705], [9.885, 2.266, 22.226], [4.544, 8.849, 20.161], [7.218, 3.463, 15.721], [8.122, 6.424, 20.591], [8.145, 2.224, 24.189], [4.646, 6.102, 22.716], [9.831, 6.351, 18.759], [2.898, 8.764, 23.81], [6.406, 7.517, 22.231], [2.9, 7.511, 22.227], [2.898, 10.235, 22.419], [4.64, 4.663, 24.248], [4.341, 9.642, 16.585], [8.052, 1.177, 20.414], [1.146, 7.469, 24.175], [4.721, 1.073, 20.572], [9.746, 7.015, 16.702], [1.159, 10.303, 18.981], [8.156, 7.473, 24.188], [6.395, 4.99, 22.434], [-0.179, 8.86, 18.207], [8.144, 0.858, 22.711], [1.145, 6.097, 22.709], [4.799, 5.18, 18.889], [4.639, 2.22, 24.194], [6.389, 6.405, 18.679], [4.651, 7.47, 24.186], [8.146, 4.668, 24.245], [9.895, 4.984, 22.424], [4.678, 6.358, 20.609], [6.401, 8.767, 23.816], [9.892, 3.513, 23.816], [1.147, 9.911, 24.23], [9.759, 3.763, 18.482], [7.436, 9.45, 14.905], [6.436, 3.842, 18.325], [8.666, 1.181, 15.489], [3.132, 4.418, 15.348], [1.139, 5.211, 18.689], [9.532, 7.717, 14.882], [5.703, 1.44, 18.168], [2.029, 9.547, 15.325], [3.501, 0.293, 14.748], [8.099, 3.272, 12.493], [8.272, 9.822, 18.084], [6.683, 6.509, 11.619], [9.143, 3.252, 16.101], [8.708, 5.311, 16.772], [10.106, 1.038, 18.544], [5.604, 6.156, 13.473], [1.201, 6.408, 16.709], [2.812, 1.004, 18.624], [2.834, 7.937, 16.449], [6.328, 9.328, 18.658], [9.609, 4.799, 12.657], [8.048, 3.658, 20.304]]}, "run_times": ["melt and quench of 2 cells with the learned potential PET-MAD, 64 runs (167 atoms): 2,198 to 5,566 s each on 4 vCPUs (AMD EPYC, Intel Xeon).", "r²SCAN relaxation, 126 runs (167 atoms): 464 to 2,508 s each on 16 vCPUs (AMD EPYC, Intel Xeon).", "HSE06 single point, 4 runs (167 atoms): 649 to 1,400 s each on 16 vCPUs (AMD EPYC, Intel Xeon)."]}